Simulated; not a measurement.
{"formula": "ZrPd2Au2", "space_group": "C2/m", "property": "orbital make-up of the electronic states", "method": {"name": "r²SCAN, with Löwdin's projections of the states", "program": "our DFT code", "known_error": "In our tests on 61 crystals, our DFT code and VASP agreed within 0.05 eV on a centre and 1 point on a share nine times in ten, but another choice of orbitals often changes a share by 10 to 60% of itself, and typically moves a centre by 0.1 eV, or by 0.3 for an early metal's d and 0.7 for a metal's p."}, "notes": ["Our DFT code projects the states on free atoms' orbitals, made orthogonal by Löwdin's method, and our own script averages over energy, so counts and shares are approximate.", "A shell's centre is the mean energy of the middle 80% of its filled states, over all its element's atoms, and its marks are the means around their 10% and 90% points. Its count includes its share of the bonds, so a formally empty shell has one too.", "Energies are from the Fermi level, and states are counted down to −12 eV, or −17 for Zr 4d. A shell may have gaps between its marks, so its centre is a mean and needn't be a level. Weight in a distant band can pull a mark far out, and the centre too.", "Densities of states are of both spins, and are converged to about 5%, except beside narrow peaks and in dips. Those at the Fermi level are averaged over about 0.1 eV, so beside a steep edge they take in its tail.", "The rest of the states lies in shells that aren't named, such as most elements' outer s, or in no orbital, as between the atoms. Most metals' empty p shells aren't projected on, so their neighbours' counts and shares take in part of that weight.", "These states are calculated without spin–orbit coupling, which would split Au 5d."], "structure": {"cell": {"a": 9.246, "b": 3.977, "c": 9.214, "beta": 90.56}, "sites": [["Zr", "4i", 0.2456, 0, 0.2442], ["Pd", "4i", 0.3492, 0, 0.9478], ["Pd", "4i", 0.4498, 0, 0.653], ["Au", "4i", 0.052, 0, 0.8523], ["Au", "4i", 0.1489, 0, 0.5486]], "relaxed_in": "r²SCAN", "starting_structure": "a calculated one from the Open Quantum Materials Database"}, "values": {"filled_shells": {"Zr 4d": {"electrons_per_atom": 2.9, "centre_eV": -2.88, "lower_mark_eV": -5.9, "upper_mark_eV": -0.3}, "Pd 4d": {"electrons_per_atom": 9.3, "centre_eV": -2.8, "lower_mark_eV": -5.1, "upper_mark_eV": -1.3}, "Au 5d": {"electrons_per_atom": 9.6, "centre_eV": -4.74, "lower_mark_eV": -6.0, "upper_mark_eV": -2.4}}, "states_at_the_fermi_level_per_eV_per_atom": 0.43, "mean_states_per_eV_per_atom_in_ranges_from_the_fermi_level": {"−1.5 to 0 eV": 0.66, "−0.3 to 0 eV": 0.46, "0 to 0.3 eV": 0.43, "0 to 1.5 eV": 0.27}, "shares_at_the_fermi_level_percent": {"Zr 4d": 40, "Pd 4d": 17, "Au 5d": 7, "the rest": 37}, "states_at_the_fermi_level_per_eV_per_atom_of_its_element": {"Zr 4d": 0.86, "Pd 4d": 0.18, "Au 5d": 0.071}}, "ground_state": {"method": "r²SCAN", "program": "our DFT code", "energy_above_hull_meV_per_atom": 0, "magnetic_order": "none"}, "notes_on_the_results": {"notes": ["Within 1.5 eV of the Fermi level the density of states, per eV and atom and averaged over about 0.1 eV, is highest (1.11) at −1.45 eV. Within 1.5 eV of the Fermi level it is lowest (0.15) at +1.20 eV."]}, "run_times": {"this_property": ["Our DFT code, r²SCAN single point with density of states (10 atoms, 400 k-points, 2,268-point k-mesh for the density of states): 59 s on 16 vCPUs (AMD EPYC)."]}}